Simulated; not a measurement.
{"material": "amorphous Ba₀.₇Nb₀.₃O₁.₄₅ on 4H-SiC", "family": "amorphous insulators on GaN and silicon carbide", "design": {"channel": "4H-SiC", "host": "Ba", "guest": "Nb", "share": 0.3, "nitrogen": 0}, "what": "one cell of amorphous Ba₀.₇Nb₀.₃O₁.₄₅", "formula": "Ba28Nb12O58", "method": "Quenched from the melt with the learned potential PET-MAD, which also gave the vibrations, and relaxed with its cell in r²SCAN (our DFT code). The gap with vibrations is from one snapshot, so its difference from the gap at rest is noisy. A gap is at Γ. It passes over one filled level for every 20 anions, and up to as many empty ones that are spread over fewer than ten atoms. Our DFT code is version 0.2.0, and VASP is version 6.6.1, in our patched build r10. PET-MAD gives forces in two ways, as the gradient of its energy and by a quicker direct prediction, which needn't agree with it. This cell was quenched with the gradient, and the glasses in the method's own check against measurements with the direct forces. The optical permittivity is from r²SCAN in VASP.", "check_against_measurements": {"summary": "Barriers for holes were compared with 18 photoemission values from three groups, mostly of simple oxides on GaN. A change of insulator within one group's values was 0.63 eV off, against 1.03 eV for predicting no change, but among the metal oxides alone it was hardly better than predicting no change. Barriers for electrons failed the same check (1.6 eV off, no better than no change), and oxynitrides, the interface's own dipole and the other properties are unchecked.", "properties": {"barrier for holes": {"bar": "missed, with an error in a change of 0.63 eV, where 0.5 was allowed and predicting no change gives 1.03", "least_change_taken_as_resolved": "0.65 eV"}}, "failed": {"barrier for electrons": "an error in a change of 1.63 eV, against a bar of 0.50 and 1.60 for predicting no change"}}, "known_limit": "Against 12 measured cases on GaN and SiC, ten of this method's conduction edges were within about 0.8 eV, as often high as low. MgO's was about 3 eV too low, and that of an oxide of Al and Ti 1.5 eV too high. So a change in the barrier for electrons between insulators was no better than predicting none.", "caveats": ["By our own rule, a cell is partly crystallised if its cations' strongest Bragg peak is over half a perfect crystal's. Glassy ones have 0.15 to 0.4 of it, and some lie between.", "The hybrid's gaps of these glasses can miss those of real films by about 2 eV either way. Silica's is 9.9 eV against a measured 8.9 (Afanas'ev and Stesmans, 2000), and MgO's barriers on GaN are 2.3 eV for holes and 0.1 for electrons, against a measured 1.2 and 2.8 (Supardan and colleagues, 2019)."], "quench_ps": 13.8, "partly_crystallised": false, "density_g_cm3": 4.874, "optical_permittivity_zz": 3.325, "gap_ev": {"r2scan": 3.272, "hse06": 4.182, "dielectric_dependent_pbe0": 5.329, "dielectric_dependent_pbe0_with_vibrations": 5.189}, "cations": {"Ba": {"anions_around": 5.929, "median_bond_angstrom": 2.742}, "Nb": {"anions_around": 4.417, "median_bond_angstrom": 1.863}}, "largest_force_left_ev_angstrom": 0.038, "structure_from_learned_potential": {"lattice_angstrom": [[12.634, 0.0, 0.0], [0.0, 12.634, 0.0], [0.0, 0.0, 12.634]], "sites_fractional": [["Ba", 0.7694, 0.5488, 0.9292], ["O", 0.8657, 0.9042, 0.0226], ["O", 0.6123, 0.1857, 0.4159], ["Nb", 0.8565, 0.9855, 0.1451], ["Ba", 0.6545, 0.8304, 0.0307], ["Ba", 0.07, 0.4789, 0.0878], ["Nb", 0.68, 0.2947, 0.343], ["Ba", 0.2946, 0.8709, 0.0345], ["O", 0.453, 0.2925, 0.0122], ["O", 0.9231, 0.4032, 0.9794], ["O", 0.2784, 0.2116, 0.2373], ["Ba", 0.4704, 0.4518, 0.1123], ["O", 0.7397, 0.9164, 0.4953], ["Nb", 0.4342, 0.7245, 0.5624], ["O", 0.0769, 0.302, 0.2647], ["Ba", 0.9882, 0.3665, 0.7955], ["Ba", 0.9386, 0.4219, 0.4137], ["O", 0.4681, 0.8723, 0.9312], ["Ba", 0.9877, 0.0278, 0.8873], ["Nb", 0.4884, 0.7072, 0.2099], ["O", 0.4086, 0.0506, 0.37], ["O", 0.6432, 0.3051, 0.1992], ["Nb", 0.3404, 0.0782, 0.2415], ["O", 0.4941, 0.5849, 0.2883], ["Nb", 0.9476, 0.6349, 0.6706], ["Ba", 0.603, 0.9772, 0.3475], ["O", 0.6935, 0.7337, 0.8645], ["O", 0.1256, 0.8826, 0.9116], ["Ba", 0.5074, 0.6652, 0.8423], ["Ba", 0.7675, 0.8376, 0.7161], ["Ba", 0.9887, 0.7429, 0.9525], ["O", 0.3513, 0.1511, 0.8383], ["Nb", 0.2247, 0.1306, 0.7644], ["O", 0.7143, 0.021, 0.1648], ["Ba", 0.6878, 0.7194, 0.4417], ["Ba", 0.1754, 0.4959, 0.5712], ["O", 0.6155, 0.4828, 0.8242], ["Ba", 0.9518, 0.8442, 0.4623], ["O", 0.1967, 0.1202, 0.4682], ["O", 0.4846, 0.825, 0.47], ["Ba", 0.468, 0.3419, 0.8106], ["O", 0.8648, 0.6805, 0.3503], ["O", 0.9799, 0.081, 0.4855], ["O", 0.1716, 0.414, 0.9044], ["O", 0.0691, 0.6772, 0.5933], ["Nb", 0.244, 0.5412, 0.8857], ["Ba", 0.2826, 0.9351, 0.4886], ["O", 0.6699, 0.4217, 0.4164], ["O", 0.232, 0.9864, 0.2145], ["O", 0.7882, 0.2779, 0.7215], ["O", 0.8209, 0.2573, 0.3499], ["O", 0.502, 0.3546, 0.6077], ["Ba", 0.4638, 0.9831, 0.7827], ["O", 0.3537, 0.7658, 0.2102], ["Ba", 0.6833, 0.4501, 0.6441], ["Ba", 0.5834, 0.1571, 0.0471], ["O", 0.9128, 0.929, 0.2665], ["O", 0.3821, 0.5153, 0.9265], ["O", 0.7959, 0.6777, 0.1037], ["O", 0.3949, 0.7934, 0.6859], ["O", 0.9647, 0.4919, 0.617], ["O", 0.5467, 0.632, 0.5862], ["O", 0.0682, 0.0976, 0.6932], ["O", 0.8913, 0.4896, 0.2138], ["O", 0.7915, 0.0459, 0.7445], ["Ba", 0.7889, 0.1072, 0.5348], ["O", 0.1381, 0.4901, 0.3572], ["Ba", 0.0665, 0.0823, 0.2937], ["Ba", 0.4632, 0.4751, 0.4558], ["O", 0.3249, 0.6489, 0.4984], ["Ba", 0.1731, 0.8045, 0.7324], ["O", 0.793, 0.1748, 0.9448], ["Ba", 0.8569, 0.2877, 0.1184], ["O", 0.5955, 0.1581, 0.8243], ["O", 0.5979, 0.7972, 0.2494], ["O", 0.9432, 0.5789, 0.8122], ["Ba", 0.3943, 0.2094, 0.5211], ["O", 0.1376, 0.1612, 0.8825], ["O", 0.5193, 0.6633, 0.0737], ["Nb", 0.2055, 0.3685, 0.2993], ["O", 0.8168, 0.6684, 0.6047], ["O", 0.1788, 0.6388, 0.9728], ["O", 0.1348, 0.8572, 0.4084], ["O", 0.9451, 0.0999, 0.1202], ["Nb", 0.8856, 0.6364, 0.2112], ["O", 0.0215, 0.6702, 0.1656], ["O", 0.2692, 0.0001, 0.7005], ["Ba", 0.2652, 0.2478, 0.0202], ["O", 0.2628, 0.423, 0.1746], ["O", 0.3003, 0.3547, 0.416], ["Ba", 0.1873, 0.6985, 0.3122], ["O", 0.2295, 0.2358, 0.6608], ["O", 0.429, 0.0554, 0.1293], ["Nb", 0.0851, 0.1591, 0.5573], ["O", 0.2448, 0.5894, 0.7475], ["O", 0.9564, 0.7834, 0.7415], ["Nb", 0.7411, 0.1686, 0.809], ["O", 0.0439, 0.2972, 0.5432]]}, "structure_after_r2scan": {"lattice_angstrom": [[12.952, 0.339, -0.14], [0.339, 12.947, -0.63], [-0.14, -0.63, 12.003]], "sites_fractional": [["Ba", 0.7882, 0.5545, 0.9421], ["O", 0.8595, 0.9027, 0.9795], ["O", 0.6635, 0.1879, 0.4249], ["Nb", 0.8561, 0.9857, 0.1138], ["Ba", 0.6328, 0.8309, 0.033], ["Ba", 0.0606, 0.4754, 0.0748], ["Nb", 0.7091, 0.3023, 0.3615], ["Ba", 0.2886, 0.8344, 0.045], ["O", 0.4817, 0.2973, 0.0122], ["O", 0.9262, 0.3843, 0.9568], ["O", 0.2502, 0.2148, 0.209], ["Ba", 0.5381, 0.4703, 0.0822], ["O", 0.7551, 0.9288, 0.4995], ["Nb", 0.4323, 0.7162, 0.5483], ["O", 0.0682, 0.3248, 0.2374], ["Ba", 0.008, 0.3633, 0.7737], ["Ba", 0.9458, 0.452, 0.4282], ["O", 0.4489, 0.8337, 0.9348], ["Ba", 0.0202, 0.029, 0.8741], ["Nb", 0.4828, 0.7257, 0.2448], ["O", 0.4242, 0.0815, 0.3292], ["O", 0.6405, 0.3213, 0.2265], ["Nb", 0.326, 0.0887, 0.2134], ["O", 0.5257, 0.6112, 0.318], ["Nb", 0.9419, 0.6212, 0.6882], ["Ba", 0.619, 0.9934, 0.3575], ["O", 0.6844, 0.7091, 0.8571], ["O", 0.1402, 0.8738, 0.9026], ["Ba", 0.4954, 0.6544, 0.8378], ["Ba", 0.7756, 0.8384, 0.7578], ["Ba", 0.0141, 0.7527, 0.9641], ["O", 0.3627, 0.1749, 0.7938], ["Nb", 0.2283, 0.1444, 0.7477], ["O", 0.7202, 0.0101, 0.1634], ["Ba", 0.6907, 0.7343, 0.4573], ["Ba", 0.2304, 0.4635, 0.5861], ["O", 0.6226, 0.4794, 0.8785], ["Ba", 0.9566, 0.8769, 0.4272], ["O", 0.1944, 0.126, 0.4428], ["O", 0.4741, 0.8137, 0.4575], ["Ba", 0.5086, 0.332, 0.8011], ["O", 0.8645, 0.6991, 0.3627], ["O", 0.9839, 0.0898, 0.461], ["O", 0.1768, 0.4267, 0.8883], ["O", 0.0553, 0.5972, 0.5974], ["Nb", 0.2535, 0.5456, 0.8987], ["Ba", 0.2821, 0.932, 0.4363], ["O", 0.6883, 0.4218, 0.4583], ["O", 0.2306, 0.9895, 0.2197], ["O", 0.6448, 0.1731, 0.7202], ["O", 0.8468, 0.283, 0.3315], ["O", 0.4331, 0.3863, 0.6082], ["Ba", 0.43, 0.9648, 0.8096], ["O", 0.3435, 0.7741, 0.2593], ["Ba", 0.6963, 0.5124, 0.6643], ["Ba", 0.5723, 0.158, 0.0966], ["O", 0.9414, 0.9339, 0.2213], ["O", 0.3872, 0.5023, 0.9314], ["O", 0.7974, 0.7081, 0.1095], ["O", 0.3823, 0.7898, 0.6755], ["O", 0.8878, 0.4775, 0.6531], ["O", 0.55, 0.6395, 0.5881], ["O", 0.0589, 0.1335, 0.6851], ["O", 0.8712, 0.5088, 0.1917], ["O", 0.8287, 0.0509, 0.775], ["Ba", 0.8051, 0.1104, 0.5692], ["O", 0.141, 0.4837, 0.3818], ["Ba", 0.0567, 0.1236, 0.2585], ["Ba", 0.4761, 0.4578, 0.4311], ["O", 0.336, 0.6225, 0.4886], ["Ba", 0.167, 0.782, 0.6885], ["O", 0.7179, 0.1988, 0.9629], ["Ba", 0.8471, 0.2988, 0.101], ["O", 0.6262, 0.0009, 0.8734], ["O", 0.5879, 0.8195, 0.2551], ["O", 0.9677, 0.5842, 0.8376], ["Ba", 0.3822, 0.2114, 0.5252], ["O", 0.1653, 0.1606, 0.8865], ["O", 0.4942, 0.6771, 0.0963], ["Nb", 0.2004, 0.3703, 0.2899], ["O", 0.8094, 0.6681, 0.6228], ["O", 0.1965, 0.64, 0.009], ["O", 0.1432, 0.8186, 0.4648], ["O", 0.9246, 0.1029, 0.0843], ["Nb", 0.8828, 0.6511, 0.2136], ["O", 0.0189, 0.6676, 0.1778], ["O", 0.2545, 0.0105, 0.6801], ["Ba", 0.2957, 0.279, 0.005], ["O", 0.2503, 0.4368, 0.1764], ["O", 0.3067, 0.3438, 0.3979], ["Ba", 0.1909, 0.664, 0.3252], ["O", 0.2114, 0.2481, 0.6443], ["O", 0.3893, 0.0667, 0.0777], ["Nb", 0.0847, 0.1719, 0.5396], ["O", 0.2577, 0.6049, 0.7657], ["O", 0.9658, 0.767, 0.7434], ["Nb", 0.7052, 0.1078, 0.8361], ["O", 0.0362, 0.3055, 0.5268]]}, "run_times": ["r²SCAN and HSE06 on the channel's crystal in our DFT code (8 atoms): 8 s on 16 vCPUs (Intel Xeon).", "melt and quench of the insulator on the channel with PET-MAD, 10 runs (263 atoms): 698 to 8,855 s each on 16 vCPUs (AMD EPYC, Intel Xeon).", "r²SCAN relaxation of the stack in our DFT code, 10 runs (359 atoms): 239 to 1,002 s each on 16 vCPUs (AMD EPYC, Intel Xeon).", "melt, quench and vibrations of the glass with PET-MAD, on its energy's gradient, 6 runs (98 atoms): 3,150 to 3,207 s each on 4 vCPUs (AMD EPYC).", "r²SCAN relaxation of the glass in our DFT code, 6 runs (98 atoms): 204 to 1,724 s each on 16 vCPUs (AMD EPYC, Intel Xeon).", "levels of the glass in our DFT code, once with HSE06 and twice with dielectric-dependent PBE0, 6 runs (98 atoms): 315 to 593 s each on 16 vCPUs (AMD EPYC)."]}